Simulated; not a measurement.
{"formula": "YNi2Si2", "space_group": "P4/nmm", "property": "optical response and colour of a metal", "method": {"name": "r²SCAN", "program": "dft", "known_error": "In our tests on 21 metals, its reflectance near 633 nm missed the measured one by 4 percentage points in the median, but by 19 to 28 in copper, TiN and AuAl₂, and in an earlier test by 38 in VN."}, "notes": ["The spectrum is that of independent particles, without local fields or spin–orbit coupling. The free electrons' damping isn't calculated, but taken as 0.1 eV. The transitions between bands are smeared by 0.1 eV, and their lifetimes, which would smooth peaks and dips, are left out.", "A reflectance is a flat surface's at normal incidence, and the colour is that of its mirror reflection in daylight. They and ε are means over polarisations. The film is free-standing and has that mean ε, and the sunlight is AM1.5G. The sphere is far smaller than the wavelength, and a value for a range is a mean over photon energy.", "The lowest plasmon is taken as the first energy at which ε₁ rises through zero with an ε₂ under 2, or under 5 if that zero is sharp. The strongest peak of energy loss can lie far higher. Over 8 eV ε₁ often grazes zero, so the plasmon can be many eV wide, and another zero could have counted. Its energy hasn't been tested against measurement."], "values": {"unscreened_plasma_energy_of_free_electrons_eV": 5.02, "least_unscreened_plasma_energy_over_polarisations_eV": 4.17, "polarisation_of_plasmon_and_onset": "across c", "lowest_plasmon_eV": 17.29, "interband_onset_eV": null, "reflectance_percent": {"450 nm": 42, "550 nm": 43, "633 nm": 51, "650 nm": 52}, "permittivity_at_633_nm": {"ε1": -1.9, "ε2": 12}, "interband_ε2": {"0.5 eV": 45, "0.75 eV": 33, "1 eV": 27, "1.25 eV": 19, "1.5 eV": 14, "2 eV": 12, "3 eV": 10, "5 eV": 8.2}, "plasmonic_quality_−ε1/ε2_at_633_nm": 0.16, "colour_CIELAB": {"L*": 72, "a*": 6, "b*": 3, "C*": 7}, "sunlight_absorbed_by_an_opaque_piece_percent": 42, "daylight_through_a_10_nm_film_percent": 37, "width_of_hyperbolic_range_eV": 0.0, "absorption_of_a_small_sphere_in_water_um2_per_um3": {"400 to 700 nm": 20, "700 to 1350 nm": 7.5}, "mean_interband_ε2_from_800_to_2500_nm": 26}, "structure": {"origin_choice": 2, "cell": {"a": 3.93, "c": 9.486}, "sites": [["Y", "2c", 0.25, 0.25, 0.2506], ["Ni", "2a", 0.75, 0.25, 0], ["Ni", "2c", 0.25, 0.25, 0.626], ["Si", "2b", 0.75, 0.25, 0.5], ["Si", "2c", 0.25, 0.25, 0.8711]], "relaxed_in": "r²SCAN", "starting_structure": "a calculated one from the Alexandria database"}, "ground_state": {"method": "r²SCAN", "program": "dft", "energy_above_hull_meV_per_atom": 0, "magnetic_order": "none"}, "notes_on_the_results": {"notes": ["The free electrons' plasma energy is 5.02 eV (5.4 across c and 4.2 along c). The plasmon is given for light polarised across c, where the crystal conducts best. That polarisation's ε₁ first rises through zero at 1.70 eV, but with an ε₂ of 12 that is too damped to count as a plasmon. The lowest zero that is sharp, or has little loss, is the plasmon at 17.29 eV.", "For light polarised across c, the ε₂ of the transitions between bands is already over 1 at 0.3 eV, the lowest energy that is looked at, so no onset is given. A clear window, in which it stays under 1 just above the plasmon, is looked for only where the plasmon lies under 5 eV.", "At 633 nm, depending on the polarisation, it reflects 48% across c and 56% along c, a contrast of 8 points.", "The absorption of a small sphere of it in water has no strong, clear peak between 0.5 and 5 eV, but rises to 49 μm² per μm³ by 5 eV. The sphere's plasmon needs ε₁ near −3.5 and a small ε₂.", "From 4.63 eV to 5.64 eV, ε₁ is negative for one polarisation and positive for another, and that is the widest of several such stretches. But to count as hyperbolic it has to be larger in size than ε₂ in both, and no such range is 0.05 eV wide. Within that stretch it comes nearest at 5.40 eV, where ε is 1.2 + 9.3i across c and −0.33 + 7.6i along c."]}, "run_times": {"this_property": ["r²SCAN single point with independent-particle optics (10 atoms, 384 k-points, 192-point k-mesh for the optics, 134 bands, k·p interpolation between the k-points): 81 s on 4 vCPUs (AMD EPYC)."]}}